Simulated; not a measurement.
{"material": "amorphous Sc₀.₇Mg₀.₃O₁.₃₅ on SiGe₃", "family": "amorphous insulators on silicon, germanium and other cubic channels", "design": {"channel": "SiGe3", "host": "Sc", "guest": "Mg", "share": 0.3, "nitrogen": 0}, "what": "one cell of amorphous Sc₀.₇Mg₀.₃O₁.₃₅", "formula": "Mg14Sc34O65", "method": "Quenched from the melt with the learned potential PET-MAD, which also gave the vibrations, and relaxed with its cell in r²SCAN (our DFT code). The gap with vibrations is from one snapshot, so its difference from the gap at rest is noisy. A gap is at Γ. It passes over one filled level for every 20 anions, and up to as many empty ones that are spread over fewer than ten atoms. Our DFT code is version 0.2.0, and VASP is version 6.6.1, in our patched build r10. PET-MAD gives forces in two ways, as the gradient of its energy and by a quicker direct prediction, which needn't agree with it. This cell was quenched with the gradient, and the glasses in the method's own check against measurements with the direct forces. The optical permittivity is from r²SCAN in VASP.", "check_against_measurements": {"summary": "This method failed its check, against internal photoemission from one group on 12 channels and photoemission from seven groups on silicon. Between channels, a change in the insulator's conduction edge over the channel's valence edge was 0.68 eV off (root mean square), where 0.5 was allowed and predicting no change gives 0.70. A change of insulator was 0.69 eV off for electrons, against 0.64, and 0.87 for holes, against 0.92. Without silica, both were about twice as far off as predicting no change. Against internal photoemission, the conduction edges of insulators other than silica lay 0.5 eV too low on silicon, on average, and 0.5 eV too high on germanium. Barriers for holes were 0.7 eV too high on average, and Al₂O₃'s and HfO₂'s on silicon 0.9 to 2.3 eV too high. Nine of the alloy channels weren't compared, SiGe among them. The channel's gap, which the barrier for electrons subtracts, is unchecked, as are the density, the permittivity and the bonds.", "properties": {}}, "caveats": ["By our own rule, a cell is partly crystallised if its cations' strongest Bragg peak is over half a perfect crystal's. Glassy ones have 0.15 to 0.4 of it, and some lie between.", "The hybrid's gaps of these glasses can miss those of real films by about 2 eV either way. Silica's is 9.9 eV against a measured 8.9 (Afanas'ev and Stesmans, 2000)."], "quench_ps": 14.4, "partly_crystallised": false, "density_g_cm3": 3.491, "optical_permittivity_zz": 3.883, "gap_ev": {"r2scan": 4.466, "hse06": 5.556, "dielectric_dependent_pbe0": 6.367, "dielectric_dependent_pbe0_with_vibrations": 6.066}, "cations": {"Mg": {"anions_around": 4.714, "median_bond_angstrom": 2.014}, "Sc": {"anions_around": 5.735, "median_bond_angstrom": 2.103}}, "largest_force_left_ev_angstrom": 0.031, "structure_from_learned_potential": {"lattice_angstrom": [[11.178, 0.0, 0.0], [0.0, 11.178, 0.0], [0.0, 0.0, 11.178]], "sites_fractional": [["Sc", 0.949, 0.8488, 0.2851], ["Mg", 0.177, 0.778, 0.156], ["Mg", 0.9298, 0.2118, 0.6366], ["Mg", 0.2131, 0.1802, 0.1569], ["Sc", 0.9785, 0.3272, 0.1067], ["O", 0.4438, 0.5775, 0.7035], ["O", 0.8545, 0.9971, 0.2266], ["O", 0.6217, 0.1758, 0.901], ["Sc", 0.2991, 0.0103, 0.9325], ["Sc", 0.516, 0.7187, 0.7903], ["O", 0.5116, 0.8147, 0.6316], ["O", 0.9277, 0.8097, 0.7689], ["Sc", 0.0315, 0.1553, 0.8873], ["O", 0.1946, 0.6043, 0.1127], ["O", 0.0146, 0.4827, 0.4233], ["O", 0.8819, 0.773, 0.4748], ["O", 0.6938, 0.6856, 0.8062], ["O", 0.4715, 0.5545, 0.2255], ["O", 0.6035, 0.7832, 0.4111], ["Mg", 0.7456, 0.6863, 0.3969], ["O", 0.6314, 0.4386, 0.8012], ["Sc", 0.5192, 0.6624, 0.5227], ["Mg", 0.9975, 0.4452, 0.7078], ["Mg", 0.8995, 0.994, 0.0562], ["Sc", 0.2324, 0.7992, 0.4308], ["O", 0.6956, 0.6103, 0.5606], ["Sc", 0.3318, 0.4789, 0.1432], ["O", 0.3397, 0.299, 0.1184], ["O", 0.745, 0.5339, 0.3033], ["Mg", 0.2742, 0.3026, 0.9512], ["O", 0.0796, 0.2485, 0.2435], ["Sc", 0.5907, 0.0106, 0.9867], ["Sc", 0.3791, 0.1022, 0.4315], ["O", 0.4965, 0.2444, 0.3719], ["O", 0.9059, 0.6146, 0.9743], ["O", 0.8387, 0.2735, 0.2347], ["O", 0.0871, 0.7188, 0.3358], ["Sc", 0.8404, 0.971, 0.793], ["O", 0.6424, 0.0953, 0.1448], ["Sc", 0.8648, 0.4069, 0.351], ["O", 0.9252, 0.1685, 0.0349], ["Sc", 0.7456, 0.5437, 0.9075], ["O", 0.2381, 0.448, 0.3009], ["Sc", 0.6777, 0.4358, 0.6096], ["Sc", 0.1429, 0.5314, 0.9415], ["O", 0.2721, 0.961, 0.5093], ["O", 0.0087, 0.8312, 0.1148], ["O", 0.1383, 0.751, 0.5956], ["O", 0.0961, 0.3609, 0.9771], ["Sc", 0.2331, 0.325, 0.6707], ["Sc", 0.5445, 0.6862, 0.1182], ["O", 0.7168, 0.347, 0.4465], ["O", 0.3311, 0.7727, 0.7688], ["O", 0.165, 0.4947, 0.7609], ["O", 0.3229, 0.4775, 0.9525], ["O", 0.5137, 0.9974, 0.3465], ["Sc", 0.1348, 0.3358, 0.4102], ["Sc", 0.3646, 0.9288, 0.6779], ["O", 0.4662, 0.6892, 0.9622], ["O", 0.3366, 0.6671, 0.4935], ["O", 0.6291, 0.2492, 0.6519], ["O", 0.5609, 0.8673, 0.1347], ["O", 0.8394, 0.3684, 0.6782], ["O", 0.3041, 0.8136, 0.273], ["O", 0.8635, 0.1514, 0.789], ["Sc", 0.6777, 0.9496, 0.2578], ["Sc", 0.3979, 0.9392, 0.1969], ["O", 0.28, 0.8741, 0.0439], ["Mg", 0.874, 0.9494, 0.5187], ["Sc", 0.745, 0.2843, 0.8178], ["Sc", 0.1127, 0.0694, 0.5175], ["O", 0.7573, 0.9466, 0.9504], ["O", 0.228, 0.447, 0.5458], ["O", 0.5129, 0.4858, 0.4698], ["O", 0.9906, 0.2208, 0.468], ["O", 0.2235, 0.9963, 0.7622], ["O", 0.194, 0.1451, 0.981], ["Mg", 0.9398, 0.1357, 0.3091], ["Sc", 0.5896, 0.43, 0.3159], ["Sc", 0.4761, 0.1964, 0.1878], ["Sc", 0.7301, 0.2459, 0.0928], ["O", 0.7924, 0.7648, 0.2413], ["O", 0.0014, 0.9754, 0.902], ["O", 0.9553, 0.4879, 0.1941], ["Sc", 0.6331, 0.1908, 0.4785], ["O", 0.681, 0.5929, 0.0624], ["O", 0.8022, 0.3688, 0.9706], ["O", 0.5918, 0.3323, 0.1611], ["O", 0.1345, 0.7087, 0.8923], ["O", 0.2388, 0.2098, 0.5117], ["O", 0.9904, 0.0175, 0.6349], ["Sc", 0.262, 0.628, 0.6692], ["Mg", 0.3003, 0.738, 0.9384], ["Mg", 0.1018, 0.5554, 0.2638], ["Sc", 0.6035, 0.9252, 0.522], ["O", 0.3735, 0.2865, 0.7901], ["O", 0.0211, 0.9822, 0.3927], ["O", 0.7339, 0.0418, 0.4415], ["O", 0.0744, 0.2685, 0.7248], ["O", 0.9322, 0.5952, 0.6526], ["O", 0.3136, 0.0934, 0.2663], ["Mg", 0.454, 0.4514, 0.8286], ["Mg", 0.3439, 0.5022, 0.4281], ["O", 0.7467, 0.9066, 0.6426], ["O", 0.4891, 0.068, 0.5866], ["Mg", 0.0869, 0.8841, 0.7274], ["Sc", 0.8329, 0.6144, 0.1498], ["Sc", 0.9816, 0.774, 0.9384], ["Sc", 0.5081, 0.1624, 0.7556], ["Sc", 0.8031, 0.7223, 0.6685], ["Sc", 0.0126, 0.651, 0.5088], ["O", 0.464, 0.9964, 0.8296], ["O", 0.4258, 0.0672, 0.0585]]}, "structure_after_r2scan": {"lattice_angstrom": [[11.233, 0.159, -0.13], [0.159, 11.136, 0.141], [-0.13, 0.141, 11.067]], "sites_fractional": [["Sc", 0.9501, 0.8473, 0.2915], ["Mg", 0.1775, 0.7825, 0.1512], ["Mg", 0.9253, 0.2131, 0.634], ["Mg", 0.2102, 0.1879, 0.1515], ["Sc", 0.9719, 0.3317, 0.0998], ["O", 0.4475, 0.5738, 0.7003], ["O", 0.8563, 0.9986, 0.2322], ["O", 0.6223, 0.1735, 0.9002], ["Sc", 0.3022, 0.0128, 0.9297], ["Sc", 0.5164, 0.7129, 0.7879], ["O", 0.5106, 0.8138, 0.628], ["O", 0.9253, 0.8089, 0.7695], ["Sc", 0.0324, 0.1459, 0.8844], ["O", 0.1921, 0.6089, 0.1095], ["O", 0.0164, 0.4783, 0.4315], ["O", 0.881, 0.7735, 0.476], ["O", 0.6949, 0.6851, 0.8078], ["O", 0.4709, 0.5567, 0.2234], ["O", 0.6048, 0.7883, 0.4055], ["Mg", 0.7464, 0.6854, 0.3988], ["O", 0.632, 0.4403, 0.8052], ["Sc", 0.5181, 0.6681, 0.5144], ["Mg", 0.9929, 0.4396, 0.7102], ["Mg", 0.9028, 0.9924, 0.0599], ["Sc", 0.2232, 0.8046, 0.4311], ["O", 0.6937, 0.6132, 0.5618], ["Sc", 0.3309, 0.4817, 0.1405], ["O", 0.3391, 0.3018, 0.1148], ["O", 0.7472, 0.5331, 0.3072], ["Mg", 0.2703, 0.3099, 0.9474], ["O", 0.0809, 0.2516, 0.2445], ["Sc", 0.5925, 0.0059, 0.9884], ["Sc", 0.3744, 0.1051, 0.4295], ["O", 0.4904, 0.2483, 0.3712], ["O", 0.9122, 0.6101, 0.9777], ["O", 0.8394, 0.2738, 0.2331], ["O", 0.0851, 0.7144, 0.3393], ["Sc", 0.8411, 0.9722, 0.7904], ["O", 0.6426, 0.0934, 0.1447], ["Sc", 0.8688, 0.3978, 0.3581], ["O", 0.9394, 0.1636, 0.039], ["Sc", 0.7505, 0.5413, 0.9098], ["O", 0.2401, 0.4468, 0.2995], ["Sc", 0.6684, 0.4384, 0.6069], ["Sc", 0.1372, 0.5395, 0.9363], ["O", 0.2745, 0.9623, 0.5098], ["O", 0.0066, 0.8325, 0.118], ["O", 0.1378, 0.7472, 0.5962], ["O", 0.0964, 0.3714, 0.981], ["Sc", 0.2309, 0.325, 0.6715], ["Sc", 0.549, 0.6858, 0.1179], ["O", 0.7163, 0.3422, 0.4465], ["O", 0.3314, 0.7693, 0.7637], ["O", 0.1614, 0.4929, 0.7576], ["O", 0.3202, 0.4862, 0.9481], ["O", 0.5116, 0.0025, 0.3427], ["Sc", 0.1361, 0.3339, 0.4062], ["Sc", 0.3647, 0.9287, 0.677], ["O", 0.4686, 0.6866, 0.9616], ["O", 0.3361, 0.6684, 0.4876], ["O", 0.624, 0.2525, 0.6536], ["O", 0.5618, 0.8669, 0.1347], ["O", 0.8342, 0.3697, 0.6775], ["O", 0.2962, 0.8212, 0.2743], ["O", 0.8631, 0.1522, 0.7903], ["Sc", 0.6795, 0.9474, 0.2615], ["Sc", 0.3972, 0.9397, 0.1979], ["O", 0.2839, 0.8728, 0.0396], ["Mg", 0.873, 0.9499, 0.5201], ["Sc", 0.7426, 0.2838, 0.8171], ["Sc", 0.1133, 0.0671, 0.5327], ["O", 0.7623, 0.9445, 0.9529], ["O", 0.2401, 0.4509, 0.548], ["O", 0.5193, 0.4876, 0.469], ["O", 0.9871, 0.2236, 0.465], ["O", 0.2189, 0.996, 0.7565], ["O", 0.1966, 0.1495, 0.9745], ["Mg", 0.9476, 0.1352, 0.306], ["Sc", 0.5942, 0.4306, 0.3126], ["Sc", 0.4755, 0.1944, 0.1873], ["Sc", 0.7276, 0.2432, 0.0957], ["O", 0.7938, 0.7663, 0.2429], ["O", 0.0024, 0.9697, 0.9037], ["O", 0.956, 0.4851, 0.2012], ["Sc", 0.6281, 0.1914, 0.48], ["O", 0.6859, 0.5907, 0.064], ["O", 0.8068, 0.3637, 0.9739], ["O", 0.59, 0.3311, 0.1599], ["O", 0.1313, 0.721, 0.8859], ["O", 0.2361, 0.2093, 0.5147], ["O", 0.9823, 0.0201, 0.639], ["Sc", 0.2671, 0.6193, 0.6614], ["Mg", 0.3011, 0.7348, 0.9355], ["Mg", 0.1026, 0.5564, 0.2618], ["Sc", 0.6013, 0.9274, 0.521], ["O", 0.3731, 0.2886, 0.7919], ["O", 0.0308, 0.9757, 0.4012], ["O", 0.729, 0.0411, 0.4396], ["O", 0.0722, 0.2668, 0.7219], ["O", 0.9314, 0.5947, 0.6574], ["O", 0.3112, 0.095, 0.262], ["Mg", 0.4558, 0.4499, 0.8322], ["Mg", 0.349, 0.501, 0.4253], ["O", 0.7443, 0.9083, 0.6425], ["O", 0.4899, 0.0703, 0.5849], ["Mg", 0.0949, 0.8629, 0.7408], ["Sc", 0.8353, 0.6147, 0.155], ["Sc", 0.9752, 0.7756, 0.9422], ["Sc", 0.507, 0.1631, 0.7551], ["Sc", 0.8018, 0.7229, 0.6698], ["Sc", 0.0131, 0.6468, 0.513], ["O", 0.4633, 0.9957, 0.8285], ["O", 0.4272, 0.0674, 0.0567]]}, "run_times": ["r²SCAN and HSE06 on the channel's crystal in our DFT code (8 atoms): 227 s on 16 vCPUs (AMD EPYC).", "melt and quench of the insulator on the channel with PET-MAD, 10 runs (238 atoms): 655 to 1,676 s each on 16 vCPUs (AMD EPYC, Intel Xeon).", "r²SCAN relaxation of the stack in our DFT code, 10 runs (238 atoms): 207 to 907 s each on 16 vCPUs (AMD EPYC, Intel Xeon).", "melt, quench and vibrations of the glass with PET-MAD, on its energy's gradient, 6 runs (113 atoms): 3,272 to 5,153 s each on 4 vCPUs (AMD EPYC, Intel Xeon).", "r²SCAN relaxation of the glass in our DFT code, 6 runs (113 atoms): 91 to 219 s each on 16 vCPUs (AMD EPYC).", "levels of the glass in our DFT code, once with HSE06 and twice with dielectric-dependent PBE0, 6 runs (113 atoms): 243 to 772 s each on 16 vCPUs (AMD EPYC, Intel Xeon)."]}